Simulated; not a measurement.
{"formula": "Ga3AlAs4", "space_group": "P-43m", "property": "Seebeck coefficient against doping and temperature", "of": {"carriers": "electrons"}, "method": {"name": "Boltzmann equation at a constant relaxation time, on r²SCAN's bands with spin–orbit coupling", "program": "The DFT code and BoltzTraP2 26.3.1"}, "notes": ["BoltzTraP2 interpolated the bands from 132 k-points that symmetry leaves distinct, and misses further points near the edges by about 1 meV.", "Each mass is that of one parabolic band with as many electrons and the same conductivity or Seebeck coefficient.", "While one sign of carrier conducts, the coefficient depends on how the relaxation time changes with energy, and not on its length. The second set of values has scattering in proportion to the density of states, which in doped crystals missed measurements by more, nearly always falling short, and sometimes had the wrong sign.", "Doping only moves the Fermi level in the static crystal's bands, which is crude at 10²¹ per cm³. Phonon drag and polarons are left out, and whether the crystal can be so doped or so heated isn't calculated.", "The remaining notes are on the crystal's structure and ground state.", "The gap in r²SCAN is typically 20 to 30% too narrow, by our tests."], "caution": "Some of these results are doubtful; see the notes after them.", "structure": {"cell": {"a": 5.671}, "sites": [["Ga", "3c", 0, 0.5, 0.5], ["Al", "1a", 0, 0, 0], ["As", "4e", 0.2498, 0.2498, 0.2498]], "relaxed_in": "r²SCAN", "starting_structure": "an ordered model of a disordered alloy, made by putting other elements into a structure from the Materials Project or the Crystallography Open Database and relaxing it with the learned potential PET-OMat"}, "values": {"net_doping_per_cm3": [1e+18, 1e+19, 1e+20, 1e+21], "seebeck_coefficient_microvolt_per_K": {"300 K": [-218, -138, -64, null], "600 K": [-408, -246, -124, null], "900 K": [-521, -335, -184, null]}, "seebeck_coefficient_with_scattering_by_density_of_states_microvolt_per_K": {"300 K": [-126, 13, -25, null], "600 K": [-242, -74, -31, null], "900 K": [-336, -152, -45, null]}, "conductivity_over_relaxation_time_1e18_per_ohm_m_s": {"300 K": [0.29, 2.1, 14, null], "600 K": [0.2, 1.8, 14, null], "900 K": [0.15, 1.5, 12, null]}, "undoped_seebeck_coefficient_microvolt_per_K": {"600 K": -625, "900 K": -381}, "undoped_seebeck_coefficient_with_scattering_by_density_of_states_microvolt_per_K": {"600 K": -967, "900 K": -632}, "undoped_conductivity_over_relaxation_time_1e18_per_ohm_m_s": {"600 K": 3.4e-05, "900 K": 0.0035}, "undoped_carriers_of_each_sign_per_cm3": {"600 K": 130000000000000.0, "900 K": 1.7e+16}, "fermi_level_above_the_conduction_band_bottom_eV": {"300 K": [0.02, 0.12, 0.26, null], "600 K": [-0.07, 0.06, 0.24, null], "900 K": [-0.2, -0.02, 0.2, null]}, "conductivity_mass_in_electron_masses": {"300 K": [0.098, 0.13, 0.2, null], "600 K": [0.14, 0.16, 0.21, null], "900 K": [0.18, 0.19, 0.23, null]}, "seebeck_mass_in_electron_masses": {"300 K": [0.11, 0.25, 0.47, null], "600 K": [0.26, 0.33, 0.51, null], "900 K": [0.41, 0.45, 0.6, null]}, "highest_power_factor_over_relaxation_time_1e10_W_per_m_K2_s": {"300 K": 10, "600 K": 41, "900 K": 91}, "doping_at_that_power_factor_per_cm3": {"300 K": 6e+20, "600 K": 7e+20, "900 K": 9e+20}, "seebeck_coefficient_at_that_power_factor_microvolt_per_K": {"300 K": -41, "600 K": -79, "900 K": -109}, "with_a_coefficient_of_at_least_100_microvolt_per_K": {"highest_power_factor_over_relaxation_time_1e10_W_per_m_K2_s": {"300 K": 6.0, "600 K": 23}, "doping_at_that_power_factor_per_cm3": {"300 K": 4e+19, "600 K": 2e+20}, "seebeck_coefficient_at_that_power_factor_microvolt_per_K": {"300 K": -100, "600 K": -101}}, "gap_of_these_bands_eV": 1.2}, "ground_state": {"method": "r²SCAN", "program": "dft", "energy_above_hull_meV_per_atom": 3, "magnetic_order": "none"}, "notes_on_the_results": {"notes": ["The bands have a gap of 1.20 eV, against a gap of 1.30 eV without spin–orbit coupling.", "Within 0.3 eV of their bottom, the conduction bands have minima at Γ (one valley) and at R (one valley, shared by 3 bands, 0.12 eV higher). Valleys with a barrier of under 15 meV between them count as one.", "The undoped values hang on the gap, and the coefficient above all on the assumption that electrons and holes have the same relaxation time. At 600 and 900 K they hold only for a perfect crystal, since a real one's defects can outnumber so few carriers. At 600 K the coefficient can be tens of μV/K off, since the sums count no state over 18 kT from the Fermi level. At 300 K the gap is too wide for the sums to give them.", "A null Seebeck coefficient at one doping is where the Fermi level would lie over 0.5 eV beyond the gap, which wasn't calculated.", "The highest power factor is sought among the dopings of 10¹⁷ to 10²¹ per cm³ that give the coefficient the carriers' own sign, and leave the Fermi level within 0.5 eV of the gap. At 300, 600 and 900 K it is still rising at one of those limits. At 300 and 600 K its coefficient is under 100 μV/K in size, so the carriers' own conduction of heat would leave a poor thermoelectric."], "on_the_method": {"known_error": "In our only tests with gaps over 1 eV in r²SCAN, on three oxides and TiCoSb, whose gaps reach 2.2 eV, it fell short of all 14 measured coefficients, typically by a third."}}, "run_times": {"this_property": ["r²SCAN+SOC single point with band energies, 2 runs (8 atoms, 54 k-points): 20 s (bands at 10 k-points) and 27 s (bands at 19 k-points) on 4 vCPUs.", "r²SCAN+SOC single point with band energies, 2 runs (8 atoms, 54 k-points): 18 s (bands at 64 k-points) and 22 s (bands at 71 k-points) on 16 vCPUs (AMD EPYC).", "BoltzTraP2, band interpolation and Boltzmann transport (8 atoms, 20 bands, 132 irreducible k-points): 10 s on 4 vCPUs (AMD EPYC).", "BoltzTraP2, band interpolation and search for valleys (8 atoms, 20 bands, 132 irreducible k-points): 11 s on 4 vCPUs (AMD EPYC).", "Together these used 15 vCPU-minutes."]}}